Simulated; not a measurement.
{"formula": "Ca2Ni2Sn", "space_group": "Immm", "property": "plasma frequency and Fermi velocity", "method": {"name": "r²SCAN", "program": "The DFT code and BoltzTraP2 26.3.1", "known_error": "In our tests on 28 metals, its plasma frequencies missed the measured ones by 13% in the median and were mostly too high, most of all in the magnets Fe and FeSn, at 1.7 and 2.6 times the measured."}, "notes": ["BoltzTraP2 interpolated the bands from 2189 irreducible k-points. The sums over the Fermi surface are at 300 K, without spin–orbit coupling. The plasma frequency is Drude's, unscreened. All electrons are taken to have one mean free path λ, which isn't calculated. Correlations that make electrons heavier are left out."], "caution": "The crystal's structure or ground state is in some doubt; see the notes after the results.", "values": {"plasma_frequency_eV": 3.91, "rms_fermi_velocity_1e5_m_per_s": 4.29, "resistivity_times_mean_free_path_1e-16_ohm_m2": 15.9, "lowest_plasma_frequency_eV": 1.97, "highest_plasma_frequency_eV": 5.85, "resistivity_times_mean_free_path_along_best_axis_1e-16_ohm_m2": 8.13, "resistivity_times_mean_free_path_along_worst_axis_1e-16_ohm_m2": 34.5}, "structure": {"cell": {"a": 4.232, "b": 5.463, "c": 8.931}, "sites": [["Ca", "4i", 0, 0, 0.3001], ["Ni", "4g", 0, 0.2768, 0], ["Sn", "2b", 0, 0.5, 0.5]], "relaxed_in": "r²SCAN", "starting_structure": "a calculated one from the Alexandria database"}, "ground_state": {"method": "r²SCAN", "program": "dft", "energy_above_hull_meV_per_atom": 103, "magnetic_order": "none"}, "notes_on_the_results": {"notes": ["The plasma frequency is 5.85 eV along a, 2.77 along b and 1.97 along c, with a root mean square of 3.91. On their own k-mesh, these sums have 0.66 states per eV and atom at the Fermi level.", "The resistivity times λ is 8.13 × 10⁻¹⁶ Ω m² along a, 27.4 along b and 34.5 along c, with a harmonic mean of 15.9.", "The remaining notes are on the crystal's structure and ground state.", "Another structure of this formula, one from Alexandria in space group C2/c, lies 9 meV per atom below the crystal."]}, "run_times": {"this_property": ["r²SCAN single point with band energies, 5 runs (5 atoms, 480 k-points): from 11 s (bands at 130 k-points) to 32 s (bands at 313 k-points) on 4 vCPUs, summing to 1.8 min.", "r²SCAN single point with band energies, 2 runs (5 atoms, 480 k-points): 8 s (bands at 908 k-points) and 12 s (bands at 2,189 k-points) on 16 vCPUs (AMD EPYC).", "BoltzTraP2, band interpolation and Boltzmann transport, 4 runs (5 atoms): from 4 s (3 bands, 130 irreducible k-points) to 26 s (4 bands, 2,189 irreducible k-points) on 4 vCPUs (AMD EPYC), summing to 42 s.", "Together these used 15 vCPU-minutes."]}}